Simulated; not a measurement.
{"formula": "Ti4CN3", "space_group": "Pm-3m", "property": "core-level binding energy in X-ray photoemission", "of": {"line": "C 1s"}, "method": {"name": "HSE06 without the valence electrons' spin–orbit coupling, with a core electron lifted to the Fermi level on one atom in a supercell of 64 atoms, and the valence electrons relaxed (ΔSCF)", "program": "dft", "known_error": "In our tests without moments, this calculation in HSE06 missed 25 measured lines of B to Ti by 0.45 eV on average, mostly on the low side."}, "notes": ["The energies are the calculation's own, with no measured line to set their scale. In the supercell, the DFT code's search for a lower state of the electrons was off. Satellites, vibrations and surfaces are left out."], "values": {"binding_energy_from_the_fermi_level_eV": 281.85, "counted_from": "the Fermi level"}, "structure": {"cell": {"a": 4.254}, "sites": [["Ti", "1a", 0, 0, 0], ["Ti", "3c", 0, 0.5, 0.5], ["C", "1b", 0.5, 0.5, 0.5], ["N", "3d", 0.5, 0, 0]], "relaxed_in": "r²SCAN", "starting_structure": "an ordered model of a disordered alloy, made by putting other elements into a structure from the Materials Project or the Crystallography Open Database and relaxing it with the learned potential PET-OMat"}, "ground_state": {"method": "r²SCAN", "program": "dft", "energy_above_hull_meV_per_atom": 5, "magnetic_order": "none"}, "notes_on_the_results": {"notes": ["The same calculation in plain r²SCAN gives 282.01 eV. Part of that difference is the core's own, and alike in all of the element's crystals."]}, "run_times": {"this_property": ["HSE06 single point (8 atoms, 432 k-points): 38 s on 16 vCPUs (AMD EPYC).", "HSE06 ΔSCF core-level binding energy from a ground state and a spin-polarised core-hole run (64 atoms, 54 k-points): 14 min on 32 vCPUs (AMD EPYC).", "r²SCAN single point (8 atoms, 432 k-points): 6 s on 4 vCPUs (AMD EPYC).", "r²SCAN ΔSCF core-level binding energy from a ground state and a spin-polarised core-hole run (64 atoms, 54 k-points): 53 s on 16 vCPUs (AMD EPYC).", "Together these used 7.7 vCPU-hours."]}}